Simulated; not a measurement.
{"formula": "TmNiBi", "space_group": "F-43m", "property": "relaxed structure and formation energy", "method": {"name": "r²SCAN", "program": "our DFT code", "known_error": "On compounds of trivalent lanthanides with 4f in the core in our tests, it missed measured volumes by 1.5% and five formation enthalpies by 0.1 eV per atom on average. Its competing phases and elements may have used one too. Put on one zero, their energies agreed within 0.13 meV per atom in nine of ten, but about one magnetic run in fifty ended in another state."}, "notes": ["A learned potential took the relaxation's first steps, and DFT finished it. No distortion of lower symmetry was looked for, except any that an order of spins or orbitals brings, so the crystal may be unstable against one.", "The values with spin–orbit coupling rest on a further run, with no atom moved. All the others leave it out. In our tests on four compounds of Pb, formation energies lay 0.12 eV per atom below measured enthalpies on average without the coupling, and 0.03 below with it.", "The hull is built from a list of measured and predicted phases of these elements, in the same method. Most of those were relaxed by a learned potential and then loosely by DFT, which in a few left the potential's cell as it was.", "Tm is calculated as trivalent, with its 4f electrons held in the core, so their moment and levels are left out. Its PAW file is pslibrary's, regenerated with an added f projector that was set by agreement with VASP.", "Holding 4f in the core leaves false steps in formation energy from one lanthanide to the next. The energy above the hull mostly cancels these steps. A frozen 4f shell overstates the lanthanides' contraction. In our r²SCAN tests against measured cells, insulators' volumes were typically 2% too large with Pr or Nd and 1 to 2% too small with Dy to Tm, against 0.5% too large with Y, La or Lu. Tm's empty 4f level may really lie below the conduction band, and narrow the gap.", "Without spin–orbit coupling, the gap in r²SCAN of a compound of Pb, Bi or Po can be far wider than the real one, as it is in PbTe and Bi₂Te₃.", "Its values with spin–orbit coupling are our DFT code's without it, plus the changes that VASP finds in r²SCAN, since our DFT code can't add it with our PAW files that hold 4f electrons in the core."], "caution": "Some of these results are doubtful; see the notes after them.", "structure": {"cell": {"a": 6.37}, "sites": [["Tm", "4a", 0, 0, 0], ["Ni", "4c", 0.25, 0.25, 0.25], ["Bi", "4b", 0.5, 0.5, 0.5]], "relaxed_in": "r²SCAN", "before_relaxation": {"source": "a calculated one from the Materials Project", "space_group": "F-43m", "cell": {"a": 6.378}, "sites": [["Tm", "4a", 0, 0, 0], ["Ni", "4c", 0.25, 0.25, 0.25], ["Bi", "4b", 0.5, 0.5, 0.5]]}}, "values": {"formation_energy_eV_per_atom": -0.76, "energy_above_hull_meV_per_atom": 0, "band_gap_eV": 0.26, "gap_is_direct": false, "least_direct_gap_eV": 0.69, "density_g_per_cm3": 11.22, "volume_Å3_per_atom": 21.54, "magnetic_order_without_4f_moments": "none", "formation_energy_with_spin_orbit_eV_per_atom": -0.725, "band_gap_with_spin_orbit_eV": 0.21, "least_direct_gap_with_spin_orbit_eV": 0.67, "dimensions_of_bonding": 3, "is_polar": false, "nearest_neighbours_Å": {"Ni–Bi": 2.76, "Tm–Ni": 2.76}, "neighbours": {"Tm": "4 Ni at 2.76 Å and 6 Bi at 3.19 Å", "Ni": "4 Tm at 2.76 Å and 4 Bi at 2.76 Å", "Bi": "4 Ni at 2.76 Å and 6 Tm at 3.19 Å"}, "lowest_mixture_of_other_formulas": [{"formula": "TmBi", "space_group": "Fm-3m", "share_of_atoms": 0.667, "formation_energy_eV_per_atom": -1.028, "structure_is_from": "the Materials Project"}, {"formula": "Ni", "share_of_atoms": 0.333}], "energy_above_that_mixture_meV_per_atom": -74}, "notes_on_the_results": {"notes": ["With a gap as narrow as this crystal's, r²SCAN can put the wrong valley lowest, as it does in Ge.", "The formation energy is relative to hcp Tm (taken without spin, though weak 5d moments would lower it by about 25 meV per atom), ferromagnetic fcc Ni and rhombohedral Bi.", "Learned potentials relaxed some other structures of this formula and put them higher, and DFT didn't calculate them. The nearest is in space group P6_3/mmc, and is estimated to lie about 175 meV per atom higher.", "The relaxed crystal is itself among the listed phases, one from the Materials Project, and the Materials Project or the COD lists a sample in its space group.", "No moments survive from a start with parallel spins.", "The band gap is indirect, from Γ to X. The least direct gap lies at Γ.", "In VASP's r²SCAN, the gap with spin–orbit coupling is 0.21 eV, against 0.26 eV without it. Its band edges weren't searched for again with spin–orbit coupling, so its gap with that may be too wide. Spin–orbit coupling changes the gap little, and narrows the direct gaps little on average, so the bands are taken not to be inverted by it."]}, "run_times": {"relaxation_and_ground_state": ["Our DFT code, r²SCAN single point, 4 runs (3 atoms): from 6 s (5×5×5 k-mesh, spin-polarised) to 9 s (6×6×6 k-mesh, spin-polarised, light settings) on 4 vCPUs (AMD EPYC), summing to 29 s.", "Our DFT code, r²SCAN relaxation (3 atoms, 7×7×7 k-mesh, 4 steps): 11 s on 4 vCPUs (AMD EPYC).", "Our DFT code, r²SCAN single point with band energies, 2 runs (3 atoms, 7×7×7 k-mesh): 5 s (bands at 6 k-points) and 7 s (bands at 72 k-points) on 4 vCPUs (AMD EPYC)."]}}